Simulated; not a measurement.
{"formula": "SrAu2In5", "space_group": "Immm", "property": "electric field gradients and quadrupole couplings", "method": {"name": "r²SCAN", "program": "dft", "known_error": "These runs use's own PAW data, which differ from the ground state's."}, "notes": ["The gradients are for atoms at rest. Vzz is the tensor's principal value of largest size. A coupling is the size of eQVzz/h, for the isotope's tabulated quadrupole moment Q (Stone, IAEA, INDC(NDS)-0833, 2021). A site's number counts its element's sites in the structure's order.", "Spin–orbit coupling is left out, which can move the gradients at and beside Au and In. In our tests it moved some heavy elements' by next to nothing, and Bi's in Bi₂Se₃ by over half.", "At Sr, In1 and In2, a coarser mesh of k-points may change the gradient by up to a quarter, or by 0.04 × 10²¹ V/m² where it is small."], "values": {"sites": {"Sr": {"Vzz_1e21_V_per_m2": 5.42, "asymmetry": 0.05, "isotope": "87Sr", "quadrupole_coupling_size_MHz": 40.0, "highest_NQR_line_MHz": 6.66}, "Au": {"Vzz_1e21_V_per_m2": -7.78, "asymmetry": 0.73, "Vzz_axis": "along b", "isotope": "197Au", "quadrupole_coupling_size_MHz": 103, "highest_NQR_line_MHz": 55.8}, "In1": {"Vzz_1e21_V_per_m2": -7.77, "asymmetry": 0.28, "isotope": "115In", "quadrupole_coupling_size_MHz": 145, "highest_NQR_line_MHz": 24.0}, "In2": {"Vzz_1e21_V_per_m2": -8.13, "asymmetry": 0.09, "isotope": "115In", "quadrupole_coupling_size_MHz": 152, "highest_NQR_line_MHz": 25.3}}}, "structure": {"cell": {"a": 4.44, "b": 8.255, "c": 10.828}, "sites": [["Sr", "2a", 0, 0, 0], ["Au", "4j", 0.5, 0, 0.2394], ["In", "2d", 0.5, 0, 0.5], ["In", "8l", 0, 0.1912, 0.3528]], "relaxed_in": "r²SCAN", "starting_structure": "a calculated one from the Open Quantum Materials Database"}, "ground_state": {"method": "r²SCAN", "program": "dft", "energy_above_hull_meV_per_atom": 43, "magnetic_order": "none"}, "notes_on_the_results": {"notes": ["By Löwdin's projections in the DFT code, Au's d orbitals hold 9.63 electrons, and dxy + dx²−y² − (dxz + dyz)/2 − dz² is +0.02, with z along the axis of Vzz. These counts move charge from anions to cations, so they compare only between sites with like neighbours, and to about 0.03 electron. A positive imbalance makes Vzz more positive, but uneven p orbitals, which aren't counted, often outweigh it.", "The gradient at Au is less sure than the known error says. Those of linear gold(I) were 11 to 38% too small, and those of square-planar gold(III) up to 1.9 mm/s off, most of all where the measured one is near zero."]}, "run_times": {"this_property": ["r²SCAN single point with electric field gradients (8 atoms, 2,160 k-points): 2.2 min on 4 vCPUs (Intel Xeon).", "r²SCAN single point with electric field gradients on a coarser k-mesh as a check (8 atoms, 1,080 k-points): 87 s on 4 vCPUs (Intel Xeon).", "r²SCAN single point (8 atoms, 540 k-points): 55 s on 4 vCPUs (Intel Xeon).", "Together these used 18 vCPU-minutes."]}}